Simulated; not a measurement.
{"formula": "ZnRhF5", "space_group": "C2/c", "property": "large polarons", "method": {"name": "r²SCAN, by Fröhlich's model and Feynman's solution of it, from the band masses, the Born charges and the vibrations at Γ", "program": "dft", "known_error": "In our tests on six simple semiconductors and halides, the electrons' coupling lay within 20% of the value that follows from measurements in five (listed by Devreese, arXiv:cond-mat/0004497) and was half of it in CuCl (whose measured phonon we took from memory), and holes, edges of d or f bands and compounds of Pb, Bi or Po weren't tested."}, "notes": ["Masses are in electron masses, at the polar phonons' energy from each band edge, and α is the Fröhlich coupling. The model leaves out short-range forces, which can trap a carrier whatever its α.", "Here k is in the reciprocal vectors of the cell that is given.", "The remaining notes are on the crystal's structure and ground state.", "In our tests on compounds of Rh, Ir, Pd, Pt or Au with oxygen or a halogen, the gap in r²SCAN was typically 30 to 50% narrower than HSE06's, which may itself be too wide."], "caution": "Some of these results are doubtful; see the notes after them.", "structure": {"cell": {"a": 8.333, "b": 6.293, "c": 7.351, "beta": 114.21}, "sites": [["Zn", "4e", 0, 0.4811, 0.25], ["Rh", "4a", 0, 0, 0], ["F", "4e", 0, 0.1179, 0.25], ["F", "8f", -0.035, 0.3059, 0.5337], ["F", "8f", 0.2482, 0.5662, 0.8546]], "relaxed_in": "r²SCAN", "starting_structure": "a calculated one from the Alexandria database"}, "values": {"electron_frohlich_coupling": 4.5, "electron_polaron_binding_meV": 168, "electron_polaron_mass_m_e": 4.7, "hole_frohlich_coupling": null, "hole_polaron_binding_meV": null, "hole_polaron_mass_m_e": null, "mean_longitudinal_polar_phonon_meV": 34}, "ground_state": {"method": "r²SCAN", "program": "dft", "energy_above_hull_meV_per_atom": 71, "magnetic_order": "none"}, "notes_on_the_results": {"notes": ["ε∞ is 3.21 and ε₀ is 8.47, and 1/ε∞ − 1/ε₀, as a mean over directions, is 0.187. The longitudinal polar modes that screen most lie between 9 and 81 meV. One mean stands for them only roughly.", "Electrons, at the zone-boundary point k = (1, 0, 0): the conductivity mass is 1.2, and α uses ⟨√m⟩² = 1.3. Summed over the polar modes, α is 4.50, and with a mean phonon of 35 meV the length √(ħ/2mω) is 9.2 Å. The polaron is bound by 168 meV, and its mass is 4.7. With the band's anisotropy, the coupling adds to the polaron's mass, to first order, as α = 5.50 would in a round band. By direction and band, the masses run from about 0.64 to 3.3 or more, so one mass stands for them only roughly. Another valley at a point near k = (0.21, 0.68, 0), 0.12 eV further from the gap, is left out.", "Holes, at the zone-boundary point k = (1, 0, 0): the conductivity mass is 4.5, and α uses ⟨√m⟩² = 5.5. Summed over the polar modes, α is 8.92, and with a mean phonon of 36 meV the length √(ħ/2mω) is 4.4 Å. The polaron is bound by 408 meV, and its mass is 490. With the band's anisotropy, the coupling adds to the polaron's mass, to first order, as α = 13.19 would in a round band. By direction and band, the masses run from about 1.9 to 18 or more, so one mass stands for them only roughly. The polaron's binding and mass are unsure, since so strongly coupled a carrier may well trap itself and hop, which a large polaron's model doesn't describe. None of these numbers for the holes counts as a value, since in r²SCAN another valley at the zone-boundary point k = (0.5, 0.5, 0), or a flat stretch of the band, lies within 0.05 eV of their edge, and the model leaves that out.", "Each band within 0.12 eV of an edge is calculated out to 0.4 Å⁻¹ from it, and interpolated smoothly between the calculated directions. The conductivity mass is from the carriers' mean squared speed in those bands, by Boltzmann's weights. Their kT is set to two fifths of the phonons' energy, so that a parabolic band's current would be carried at that energy.", "For the coupling and the range of masses, a band is taken as a parabola in each direction, which understates α and the polaron's mass where it flattens further out. Where it doesn't reach the phonons' energy, the parabola is fitted where it comes nearest to that, and is rough. In the coupling, a split-off band counts by its Boltzmann factor at 300 K, or is left out if it's over 0.04 eV away and flat in some direction. A polaron's mass is the conductivity mass times the factor that Feynman's whole solution gives for the ellipsoid that best fits its band.", "With so narrow a calculated gap, ε∞ and a light band's mass can be far off, and the polarons' values with them.", "The remaining notes are on the crystal's structure and ground state.", "The crystal's relaxation moved far from the starting structure."]}, "run_times": {"this_property": ["r²SCAN DFPT Γ-point phonons, permittivity and Born charges with their ground state (14 atoms, 147 k-points, further k-points of its own for the field's response): 86 s on 16 vCPUs (Intel Xeon).", "r²SCAN single point with band energies (14 atoms, 63 k-points, bands at 105 k-points): 9 s on 16 vCPUs (Intel Xeon).", "r²SCAN single point with band energies, 5 runs (14 atoms, 63 k-points): from 5 s to 10 s (both of those: bands at 7 k-points) on 4 vCPUs (Intel Xeon), summing to 43 s.", "Together these used 28 vCPU-minutes."]}}